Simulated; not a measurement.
{"formula": "CsGdCdSe3", "space_group": "Cmcm", "property": "relaxed structure and ground state", "method": {"name": "rVV10", "program": "VASP 6.6.1", "in_general": "The crystal is relaxed with density functional theory in VASP, a plane-wave PAW code, using rVV10, a nonlocal van der Waals functional, with spin. DFT starts from a learned potential's guess (PET-MAD or PET-OMat) where that lies near the starting structure, and from the starting structure too where the guess goes far. A few collinear magnetic orders are tried wherever a moment survives, and the relaxation keeps the starting symmetry unless such an order lowers it. All this is at 0 K, for perfectly ordered crystals, without zero-point energy, spin–orbit coupling or a Hubbard U. VASP gives the energies, forces and stresses, and our own optimiser moves the atoms and the cell, with the stress corrected for the finite cutoff."}, "values": {"volume_Å3_per_atom": 32.27, "density_g_per_cm3": 5.48, "formation_energy_eV_per_atom": -1.375, "band_gap_eV": 1.28, "least_direct_gap_eV": 1.28, "magnetic_order": "antiferromagnetic", "net_spin_moment_μB_per_formula_unit": 0.0, "largest_atomic_spin_moment_μB": 6.88}, "structure": {"cell": {"a": 4.342, "b": 15.809, "c": 11.284}, "sites": [["Cs", "4c", 0, 0.2572, 0.25], ["Gd", "4a", 0, 0, 0], ["Cd", "4c", 0, 0.5436, 0.25], ["Se", "4c", 0, 0.9388, 0.25], ["Se", "8f", 0, 0.3761, 0.5447]], "relaxed_in": "rVV10", "starting_structure": "a measured one from the Crystallography Open Database", "before_relaxation": {"space_group": "Cmcm", "cell": {"a": 4.278, "b": 15.832, "c": 11.155}, "sites": [["Cs", "4c", 0, 0.2577, 0.25], ["Gd", "4a", 0, 0, 0], ["Cd", "4c", 0, 0.5417, 0.25], ["Se", "4c", 0, 0.9404, 0.25], ["Se", "8f", 0, 0.3786, 0.5471]]}}, "measured": ["Measured at 153 K: a = 4.278 Å, b = 15.832 Å and c = 11.155 Å (Mitchell et al., Inorganic Chemistry, 2003; COD 4313792). The relaxed volume is 2.5% larger. In the measured cell, the relaxed fractional coordinates put every atom within 0.05 Å of its measured place."], "notes_on_the_results": {"notes": ["Relaxed CsGdCdSe₃: space group Cmcm, 12 atoms in the primitive cell, 32.27 Å³ per atom, 5.48 g/cm³", "Neighbours: Cs has 8 Se (2 at 3.60, 4 at 3.81 and 2 at 3.82 Å). Gd has 6 Se (4 at 2.97 and 2 at 2.98 Å) [GdSe₆ octahedron, angles 86 to 94°]. Cd has 4 Se (2 at 2.64 and 2 at 2.73 Å) [CdSe₄ tetrahedron, angles 105 to 123°]. Se1 has 2 Cd at 2.73 Å, 2 Gd at 2.98 Å and 2 Cs at 3.60 Å. Se2 has 1 Cd at 2.64 Å, 2 Gd at 2.97 Å and 3 Cs (2 at 3.81 and 1 at 3.82 Å). The shortest Gd–Cd distance is 3.63 Å.", "Formation energy: −1.375 eV per atom, from bcc Cs (space group Im-3m), hcp Gd (space group P6_3/mmc, antiferromagnetic in rVV10, unlike the real metal), hcp Cd (space group P6_3/mmc) and trigonal Se (space group P3_121).", "Magnetism: antiferromagnetic, with no net moment. Spins are opposed in all of the Gd–Gd pairs at 4.34 Å and in all at 5.64 Å. The spins form alternating (112) layers, 3.4 Å apart. The pairs that Se bridges at over 140° are Gd–Se–Gd at 5.64 Å (142°), all opposed. The moments within atomic spheres, whose radii are about 0.4 of each atom's shortest bond and so grow with it, are Gd ±6.88 μB.", "This is the lowest state found from nine collinear starts. On the structure relaxed from parallel spins, rougher runs with fewer k-points give the states these energies in meV per Gd, by the share of Gd–Gd pairs that are opposed: this order (all at 4.34 Å, all at 5.64 Å and half at 8.20 Å), −5.0; all at 4.34 Å, half at 5.64 Å and half at 8.20 Å, −4.7; all at 4.34 Å, none at 5.64 Å and half at 8.20 Å, −3.7; none at 4.34 Å, all at 5.64 Å and all at 8.20 Å, −2.1; parallel, 0. With the full k-points, and relaxed only where that promised a gain, this state lies 4.4 meV per Gd below parallel spins. This order promised next to none, so its structure is the one to which the parallel start relaxed. The list leaves out further states, from −1.7 up.", "Band gap (rVV10): 1.28 eV, direct. That is in the zone of the magnetic cell, which is twice as large as the crystal's primitive cell and folds its bands."]}, "run_times": {"this_calculation": ["VASP, rVV10 single point, 7 runs (12 atoms, spin-polarised): from 51 s (12 k-points, light settings) to 8.8 min (80 k-points) on 16 vCPUs, summing to 22 min.", "VASP, rVV10 single point, 8 runs (24 atoms, spin-polarised): from 1.9 min (6 k-points, light settings) to 9.8 min (40 k-points) on 32 vCPUs (AMD EPYC), summing to 32 min.", "The learned potential PET-OMat, finite-difference Hessian to precondition DFT's relaxation (12 atoms): 13 s on 4 vCPUs (Intel Xeon).", "VASP, rVV10 relaxation (12 atoms, 20 k-points, spin-polarised, 5 steps): 9.1 min on 16 vCPUs (Intel Xeon).", "VASP, rVV10 single point with band energies (24 atoms, 40 k-points, bands at 103 k-points, spin-polarised): 39 min on 32 vCPUs (AMD EPYC).", "Together these used 46 vCPU-hours."]}}